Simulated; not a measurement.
{"formula": "RhZnGa", "space_group": "C2/m", "property": "electric field gradients and quadrupole couplings", "method": {"name": "r²SCAN", "program": "dft", "known_error": "In our tests on 74 crystals, 83 quadrupole couplings of various elements lay typically 10% from the measured ones, and within 25% four times in five, though small ones can be far off."}, "notes": ["The gradients are for atoms at rest. Vzz is the tensor's principal value of largest size. A coupling is the size of eQVzz/h, for the isotope's tabulated quadrupole moment Q (Stone, IAEA, INDC(NDS)-0833, 2021)."], "caution": "Some of these results are doubtful; see the notes after them.", "structure": {"cell": {"a": 9.053, "b": 2.926, "c": 6.757, "beta": 111.16}, "sites": [["Rh", "4i", 0.0208, 0, 0.28], ["Zn", "4i", 0.3501, 0, 0.9447], ["Ga", "4i", 0.3306, 0, 0.3916]], "relaxed_in": "r²SCAN", "starting_structure": "a calculated one from the Alexandria database"}, "values": {"sites": {"Rh": {"Vzz_1e21_V_per_m2": 1.37, "asymmetry": 0.52}, "Zn": {"Vzz_1e21_V_per_m2": -1.31, "asymmetry": 0.43, "isotope": "67Zn", "quadrupole_coupling_size_MHz": 3.86, "highest_NQR_line_MHz": 1.12}, "Ga": {"Vzz_1e21_V_per_m2": -4.6, "asymmetry": 0.7, "Vzz_axis": "towards a neighbouring Rh", "isotope": "69Ga", "quadrupole_coupling_size_MHz": 19.0, "highest_NQR_line_MHz": 10.3}}}, "ground_state": {"method": "r²SCAN", "program": "dft", "energy_above_hull_meV_per_atom": 91, "magnetic_order": "none"}, "notes_on_the_results": {"notes": ["By Löwdin's projections, Ga's p orbital along the axis of Vzz holds 0.84 electrons, and the two across it 0.78 each on average. These counts move charge from anions to cations, so they compare only between sites with like neighbours, and to about 0.03 electron. In our tests an imbalance of under 0.2 electron followed the gradient poorly.", "At Rh and Zn, a coarser mesh of k-points may change the gradient by up to a quarter, or by 0.04 × 10²¹ V/m² where it is small."]}, "run_times": {"this_property": ["r²SCAN single point with electric field gradients, 2 runs (6 atoms): 14 s (2,304 k-points) and 24 s (4,860 k-points) on 16 vCPUs (Intel Xeon).", "r²SCAN single point (6 atoms, 1,152 k-points): 38 s on 4 vCPUs (Intel Xeon).", "Together these used 13 vCPU-minutes."]}}